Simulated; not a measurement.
{"formula": "HfTiAu6", "space_group": "C2/m", "property": "Mössbauer parameters", "of": {"nucleus": "197Au"}, "method": {"name": "r²SCAN", "program": "dft", "known_error": "Those of linear gold(I) were 11 to 38% too small, and those of square-planar gold(III) up to 1.9 mm/s off, most of all where the measured one is near zero. These runs use the DFT code's usual PAW data, as the ground state did."}, "notes": ["The hyperfine field rests on the calculated magnetic order, leaves out its orbital and dipolar parts, which can be as large, and isn't given as a value. It has hardly been tested at this nucleus, and may be several times off.", "Spin–orbit coupling is left out, which can move the gradients at and beside Hf and Au. In our tests it moved some heavy elements' by next to nothing, and Bi's in Bi₂Se₃ by over half.", "The gradients are those of the magnetic state, whose order, uneven filling of the orbitals or slight distortion can give a site a gradient or an asymmetry that the structure's symmetry forbids.", "The line was fitted to shifts from −1.47 to +2.45 mm/s, so one outside that range may be further off.", "The remaining notes are on the crystal's structure and ground state.", "r²SCAN can give a metal moments that are too large, or that the real one lacks, and can choose the wrong order."], "caution": "Some of these results are doubtful; see the notes after them.", "values": {"sites": {"Au1": {"isomer_shift_mm_per_s": null, "quadrupole_splitting_mm_per_s": -0.78, "Vzz_1e21_V_per_m2": -7.33, "asymmetry": 0.01, "Vzz_axis": "at 47° to its shortest bond (to Ti)", "contact_hyperfine_field_T": null}, "Au2": {"isomer_shift_mm_per_s": null, "quadrupole_splitting_mm_per_s": -0.63, "Vzz_1e21_V_per_m2": -5.93, "asymmetry": 0.17, "Vzz_axis": "at 47° to its shortest bond (to Au)", "contact_hyperfine_field_T": null}, "Au3": {"isomer_shift_mm_per_s": null, "quadrupole_splitting_mm_per_s": 0.43, "Vzz_1e21_V_per_m2": 4.0, "asymmetry": 0.14, "Vzz_axis": "at 48° to its shortest bond (to Au)", "contact_hyperfine_field_T": null}}}, "structure": {"cell": {"a": 8.865, "b": 4.255, "c": 8.483, "beta": 118.67}, "sites": [["Hf", "2a", 0, 0, 0], ["Ti", "2c", 0, 0, 0.5], ["Au", "4i", 0.2485, 0, 0.8708], ["Au", "4i", 0.2511, 0, 0.3785], ["Au", "4i", 0.4989, 0, 0.2509]], "relaxed_in": "r²SCAN", "starting_structure": "a calculated one from the Alexandria database"}, "ground_state": {"method": "r²SCAN", "program": "dft", "energy_above_hull_meV_per_atom": 78, "magnetic_order": "antiferromagnetic"}, "notes_on_the_results": {"notes": ["The parameters are for atoms at rest. Velocities are for the γ ray of 77.3 keV. The splitting has the sign of eQVzz, for the ground level's tabulated quadrupole moment Q of +547 mb (Stone, IAEA, INDC(NDS)-0833, 2021). A site's number counts its element's sites in the structure's order.", "At Au1 the isomer shift comes out as +3.38 mm/s.", "At Au1 the calculation gives a contact hyperfine field of size 1.7 T.", "At Au2 the isomer shift comes out as +2.88 mm/s.", "At Au2 the calculation gives a contact hyperfine field of size 11.2 T.", "At Au3 the isomer shift comes out as +1.39 mm/s.", "At Au3, a coarser mesh of k-points changes the quadrupole splitting by 0.02 mm/s.", "At Au3 the calculation gives a contact hyperfine field of size 8.2 T.", "By Löwdin's projections in the DFT code, Au1's d orbitals hold 9.60 electrons, and dxy + dx²−y² − (dxz + dyz)/2 − dz² is +0.03, with z along the axis of Vzz; Au2's d orbitals hold 9.64 electrons, and dxy + dx²−y² − (dxz + dyz)/2 − dz² is +0.02, with z along the axis of Vzz; Au3's d orbitals hold 9.66 electrons, and dxy + dx²−y² − (dxz + dyz)/2 − dz² is −0.03, with z along the axis of Vzz. These counts move charge from anions to cations, so they compare only between sites with like neighbours, and to about 0.03 electron. A positive imbalance makes Vzz more positive, but uneven p orbitals, which aren't counted, often outweigh it.", "The isomer shift is against a source in Pt, from the density at the nucleus by a straight line that is fitted to the measured shifts of 12 sites. It misses those by nearly a fifth of their range, so the shift isn't given as a value."]}, "run_times": {"this_property": ["r²SCAN single point with electric field gradients (16 atoms, 750 k-points, spin-polarised): 3.5 min on 16 vCPUs (Intel Xeon).", "r²SCAN single point with electric field gradients on a coarser k-mesh as a check (16 atoms, 384 k-points, spin-polarised): 1.7 min on 16 vCPUs (Intel Xeon).", "r²SCAN single point (16 atoms, 384 k-points, spin-polarised): 3.1 min on 16 vCPUs (Intel Xeon).", "Together these used 2.2 vCPU-hours."]}}